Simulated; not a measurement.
{"material": "amorphous MgAl₂O₄", "defect": "N in place of O", "method": "These results are calculated by density functional theory, in the hybrid HSE06 unless a key names another functional. The film is modelled by 6 periodic cells, with no surface, which were chosen from 8 for a low energy and a wide gap. First the learned potential PET-MAD-S 1.6 quenched them from the melt at about 60 K/ps, with springs to keep hot anions from pairing. r²SCAN then aged each by keeping whichever of over 100 local disturbances lowered it, and r²SCAN+rVV10 relaxed it to zero stress. Plain r²SCAN then relaxed its atoms once more. Each site is a random O atom of a cell. The film only relaxes about the defect, and isn't melted or annealed with it, so an impurity that was there during growth may be bonded otherwise. Our plane-wave PAW DFT code relaxed each charge at fixed volume and spin, first in r²SCAN (500 eV) from distorted starts and from the neighbouring charges' structures, and then in HSE06 (450 eV) from the best of those, at the k-point (¼, ¼, ¼), with Γ too for the band edges. Spin–orbit coupling and zero-point motion are left out. Charged cells have Kumagai and Oba's correction, and vertical levels that of Gake et al., both in our own code, with the film's dielectric constants from perturbation theory in r²SCAN, at Γ in one to three of its cells.", "known_error": "In our tests, mostly on vacancies, H and main-group guests in oxides and nitrides, a site's thermodynamic level in HSE06 moved by 0.05 eV in VASP at the same structures (root mean square), by 0.2 in a cell four times as large, and by 0.2 with 60% more starts, which moved a mean of six sites by 0.1. Most hardly moved, and a few by 1 eV or more. Those starts moved HSE06's vertical levels by 0.4 eV, and formation energies in both HSE06 and r²SCAN by 0.2, apart from two sites in Si₃N₄. Where we compared them, HSE06's gaps of such cells lay from about 1.5 eV under measured ones (SiO₂ and AlN) to about 1 over (Nb₂O₅), so whether a level near an edge is in a real film's gap isn't settled.", "check_against_measurements": "In HSE06, eleven vertical levels in amorphous oxides were 0.9 eV from measured absorption, photoemission and detrapping energies (root mean square), which misses our bar of 0.6, though an absorption also has the attraction that these leave out. The error in a change was 1.2 eV, against 2.1 for predicting none. HSE06's thermodynamic levels in two silicate glasses failed against redox potentials in melts: under 80% of pairs were in order, and changes were worse than predicting none. A melt compensates each charge and these cells don't, and the errors follow the defect's charge, by about 1 eV for each unit.", "definitions": "A level is the Fermi level at which two relaxed charges are equal in energy, whatever barrier lies between them. A vertical level keeps the atoms of its first charge, and has no attraction between electron and hole. Each method's edges are its own highest filled and lowest empty levels of the same cell with nothing added. They can be tail states, and they and the film's own traps can lie on the miscoordinated atoms that a fast quench leaves. U is the level at which a charge gains an electron less that at which it loses one. It is given only at sites where every carrier is on or beside the defect, so its mean needn't be the difference of the mean levels. A carrier counts as spread if under about half of it lies in a sphere of 15 atoms' volume. So small a cell can't hold a shallow, hydrogen-like state. A state with no unpaired electron is spin-restricted. Each method has its own state of each charge, which is the lowest that it found, except that one with a spread carrier has to be 0.7 eV lower to count, and one with a carrier trapped elsewhere 0.5 eV. Charges that weren't tried can be lower, as the film itself can trap further carriers. A bond is any contact within 0.45 Å of the covalent radii's sum that no third atom bridges at over 80°. Formation energies have the Fermi level at the method's own valence edge, and exchange atoms with N₂ molecules and O₂ molecules. They leave out what the glass itself gained, where undoing the defect shows a gain. An atom's spin or share is that in its Voronoi cell.", "charges_tried": ["+1", "0", "−1"], "site": "4 of 6", "place_angstrom": [8.31, 2.92, 7.04], "bonds_of_the_O_that_was_there_in_r2scan": "Al at 1.76, Al at 1.80, Mg at 1.96 Å", "the_host_cells_atoms_by_number_of_bonds_in_r2scan": {"Al": {"4": 17, "5": 12, "6": 1}, "Mg": {"4": 2, "5": 10, "6": 3}, "O": {"3": 31, "4": 28, "5": 1}}, "structure_before_relaxing_made_from_the_r2scan_host": {"lattice_angstrom": [[10.444, 0.222, -0.094], [0.224, 10.214, -0.147], [-0.093, -0.145, 10.696]], "positions_angstrom": {"Al1": [1.56, 7.45, 5.1], "Al2": [9.04, 6.85, 1.68], "Al3": [9.81, 1.46, 1.77], "Al4": [3.2, 3.42, 0.84], "Al5": [8.44, 3.86, 2.87], "Al6": [8.09, 1.88, 8.45], "Al7": [9.81, 1.36, 4.62], "Al8": [7.35, 6.23, 4.12], "Al9": [9.14, 6.56, 6.67], "Al10": [1.12, 4.91, 5.64], "Al11": [6.88, 1.6, 2.47], "Al12": [9.56, 4.02, 7.74], "Al13": [4.34, 8.57, 5.95], "Al14": [4.89, 1.39, 5.29], "Al15": [9.99, 6.61, 9.59], "Al16": [1.63, 2.19, 6.66], "Al17": [5.8, 3.65, 0.7], "Al18": [0.41, 9.26, 9.66], "Al19": [5.21, 4.76, 3.37], "Al20": [2.48, 5.48, 3.13], "Al21": [4.63, 5.59, 9.39], "Al22": [2.87, 0.14, 8.32], "Al23": [5.43, 0.89, 10.17], "Al24": [9.54, 8.55, 4.09], "Al25": [2.09, 7.3, 8.08], "Al26": [6.61, 6.91, 7.16], "Al27": [8.11, 9.04, 8.88], "Al28": [4.19, 0.54, 2.51], "Al29": [6.11, 6.61, 1.08], "Al30": [0.45, 1.93, 9.69], "Mg31": [7.06, 9.34, 1.25], "Mg32": [1.3, 8.36, 2.09], "Mg33": [10.09, 9.68, 6.64], "Mg34": [7.19, 3.07, 5.45], "Mg35": [5.02, 8.3, 9.54], "Mg36": [2.17, 4.36, 9.06], "Mg37": [2.09, 2.47, 3.36], "Mg38": [4.05, 5.4, 6.24], "Mg39": [6.93, 9.64, 4.4], "Mg40": [0.44, 4.18, 1.06], "Mg41": [4.25, 7.99, 2.67], "Mg42": [4.82, 2.73, 8.03], "Mg43": [2.34, 0.21, 0.55], "Mg44": [2.3, 10.03, 4.06], "Mg45": [2.82, 6.97, 0.18], "O46": [9.09, 5.72, 8.35], "O47": [3.42, 5.05, -0.1], "O48": [1.19, 6.08, 9.14], "O49": [3.03, 9.58, 2.22], "O50": [10.14, 7.71, 5.7], "O51": [7.15, 3.19, 1.75], "O52": [6.05, 5.21, 0.01], "O53": [2.13, 6.29, 6.5], "O54": [0.07, 0.75, 0.32], "O55": [0.87, 3.11, 7.97], "O56": [8.77, 2.72, 4.21], "O57": [1.8, 3.33, 5.32], "O58": [7.84, 7.93, 4.11], "O59": [1.18, 5.92, 4.21], "O60": [5.8, 6.38, 2.85], "O61": [5.37, 2.8, 6.18], "O62": [1.35, 0.5, 9.12], "O63": [10.02, 5.01, 6.24], "O64": [6.7, 9.49, 9.87], "O65": [6.29, 1.48, 4.11], "O66": [3.06, 1.74, 1.6], "O67": [0.76, 8.47, 8.05], "O68": [2.63, 6.87, 2.15], "O69": [5.97, 6.66, 8.73], "O70": [1.65, 8.66, 0.1], "O71": [5.64, 9.43, 2.85], "O72": [3.16, 1.57, 7.33], "O73": [8.26, 0.61, 2.05], "O74": [6.42, 1.73, 8.91], "O75": [8.63, 5.62, 2.92], "O76": [0.89, 8.78, 4.16], "O77": [5.43, 9.94, 5.75], "O78": [9.87, 8.18, 2.36], "O79": [3.94, -0.04, 9.73], "O80": [4.83, 7.7, 0.66], "O81": [3.22, 8.86, 7.28], "O82": [6.76, 4.44, 4.1], "O83": [4.64, 3.85, 2.01], "O84": [7.59, 6.01, 5.95], "O85": [9.02, 10.15, 4.85], "O86": [0.5, 1.07, 3.29], "O87": [0.56, 0.92, 6.05], "O88": [10.03, 6.04, 0.49], "O89": [8.81, 0.24, 8.41], "O90": [9.7, 3.21, 1.79], "O91": [2.01, 4.08, 2.23], "O92": [7.96, 8.05, 7.43], "O93": [5.66, 0.99, 1.31], "O94": [7.58, 7.48, 1.01], "O95": [4.03, 4.53, 8.05], "O96": [3.52, 1.23, 4.17], "O97": [3.22, 8.22, 4.66], "O98": [5.18, 7.06, 6.16], "O99": [3.52, 7.06, 9.07], "O100": [1.53, 3.05, 10.5], "O101": [9.43, 8.31, 9.82], "O102": [4.6, 2.6, 10.32], "O103": [3.79, 5.1, 4.29], "O104": [9.31, 2.89, 9.31], "N105": [8.31, 2.92, 7.04]}}, "gap_in_hse06_ev": 5.07, "gap_in_r2scan_ev": 3.99, "levels": [{"charges": "+1/0", "above_valence_edge_in_hse06_ev": 1.04, "below_conduction_edge_in_hse06_ev": 4.03, "above_valence_edge_in_r2scan_ev": 0.02}, {"charges": "0/−1", "above_valence_edge_in_hse06_ev": 2.05, "below_conduction_edge_in_hse06_ev": 3.01, "above_valence_edge_in_r2scan_ev": 1.19}], "vertical_levels": [{"from_charge": "0", "to_charge": "−1", "above_valence_edge_in_hse06_ev": 4.08, "below_conduction_edge_in_hse06_ev": 0.99}, {"from_charge": "−1", "to_charge": "0", "above_valence_edge_in_hse06_ev": 0.11, "below_conduction_edge_in_hse06_ev": 4.96}], "u_by_charge_in_hse06_ev": {"0": 1.01}, "states_in_hse06": [{"charge": "+1", "unpaired_electrons": 0, "carriers": "on or beside the defect", "lowest_of_the_charges_tried_at_fermi_levels": "below 1.04 eV", "formation_energy_in_hse06_ev": 4.59, "formation_energy_in_r2scan_ev": 5.59, "correction_included_in_hse06_ev": 0.19, "bonds_of_the_added_N": "O at 1.49, Al at 1.88, Al at 1.88, Mg at 2.06 Å", "new_bonds_between_anions": ["O56–N105 at 1.49 Å"], "other_minima": [{"uncorrected_energy_over_this_in_hse06_ev": 0.32, "unpaired_electrons": 2}], "unpaired_electrons_tried_in_either_method": [0, 2], "starts": {"HSE06": 2, "r²SCAN": 12}, "largest_force_ev_per_angstrom": 0.022, "relaxed_positions_of_atoms_that_moved_over_0.15_angstrom": {"Al2": [9.04, 6.98, 1.54], "Al5": [8.18, 4.1, 2.59], "Al6": [8.14, 1.7, 8.32], "Al7": [9.99, 1.16, 4.9], "Al9": [9.16, 6.38, 6.59], "Al12": [9.68, 3.92, 7.67], "Al16": [1.79, 2.19, 6.67], "Al17": [5.69, 3.7, 0.58], "Al27": [8.06, 8.91, 9.0], "Mg31": [6.89, 9.36, 1.26], "Mg33": [9.73, 9.23, 6.78], "Mg40": [0.37, 4.15, 1.19], "O51": [7.09, 3.19, 1.54], "O54": [0.03, 0.84, 0.44], "O56": [8.96, 2.54, 5.33], "O74": [6.45, 1.66, 8.79], "O75": [8.57, 5.77, 2.79], "O82": [6.89, 4.35, 3.91], "O85": [9.09, 10.04, 5.0], "O86": [0.39, 1.11, 3.42], "O87": [0.98, 0.79, 5.99], "O89": [8.86, 0.08, 8.57], "O90": [9.59, 3.24, 2.1], "N105": [8.59, 2.68, 6.77]}}, {"charge": "0", "unpaired_electrons": 1, "carriers": "on or beside the defect", "lowest_of_the_charges_tried_at_fermi_levels": "above 1.04 eV and below 2.05 eV", "formation_energy_in_hse06_ev": 5.64, "formation_energy_in_r2scan_ev": 5.61, "bonds_of_the_added_N": "Al at 1.85, Al at 1.90, Mg at 2.01 Å", "atoms_with_most_spin": [{"atom": "N105", "spin": 0.89}], "unpaired_electrons_tried_in_either_method": [1], "starts": {"HSE06": 1, "r²SCAN": 18}, "largest_force_ev_per_angstrom": 0.008}, {"charge": "−1", "unpaired_electrons": 0, "lowest_of_the_charges_tried_at_fermi_levels": "above 2.05 eV", "formation_energy_in_hse06_ev": 7.69, "formation_energy_in_r2scan_ev": 6.79, "correction_included_in_hse06_ev": 0.17, "bonds_of_the_added_N": "Al at 1.85, Al at 1.92, Al at 2.02, Mg at 2.06 Å", "unpaired_electrons_tried_in_either_method": [0], "starts": {"HSE06": 1, "r²SCAN": 8}, "largest_force_ev_per_angstrom": 0.018, "relaxed_positions_of_atoms_that_moved_over_0.15_angstrom": {"Al3": [9.78, 1.46, 1.99], "Al5": [8.44, 3.89, 2.7], "Al6": [8.24, 1.76, 8.22], "Al7": [9.59, 1.57, 5.02], "Al10": [1.14, 4.8, 5.75], "Al12": [9.66, 3.92, 7.45], "Al30": [0.35, 1.81, 9.97], "Mg44": [2.14, 10.11, 4.14], "O46": [9.2, 5.64, 8.2], "O54": [0.05, 0.71, 0.51], "O55": [1.07, 3.54, 7.55], "O56": [8.54, 2.53, 3.83], "O57": [1.85, 3.29, 5.17], "O63": [9.89, 5.01, 5.95], "O74": [6.56, 1.71, 8.84], "O86": [0.44, 1.16, 3.48], "O87": [0.71, 0.85, 6.08], "O89": [8.94, 0.13, 8.54], "O104": [9.46, 2.82, 9.06], "N105": [8.71, 2.5, 6.58]}}]}